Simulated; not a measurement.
{"formula": "MgCuSn", "space_group": "F-43m", "property": "Bader charges", "method": {"name": "r²SCAN, with Bader's analysis of the density", "program": "our DFT code", "known_error": "In our tests on over 100 crystals, our DFT code's and VASP's mean charges of an element differed by 0.01 e in the median, and by about 0.3 e at most, in perchlorates, where our DFT code's match a calculation with all the electrons."}, "notes": ["A Bader charge is not an oxidation state: in a salt it's usually smaller, and in an alloy it also counts how the atoms share the space.", "Our own script averages the atoms' charges, and gives any maximum of the density on a bond between two like atoms of a non-metal or metalloid to those atoms.", "Electrons between the atoms, as in an electride, count as an atom's unless the density has a maximum there.", "The values leave out spin–orbit coupling."], "caution": "The crystal's structure or ground state is in some doubt; see the notes after the results.", "structure": {"cell": {"a": 6.178}, "sites": [["Mg", "4a", 0, 0, 0], ["Cu", "4c", 0.25, 0.25, 0.25], ["Sn", "4b", 0.5, 0.5, 0.5]], "relaxed_in": "r²SCAN", "starting_structure": "a calculated one from the Materials Project"}, "values": {"mean_charges_e": {"Mg": 1.58, "Cu": -1.04, "Sn": -0.54}, "mean_basin_volumes_Å3": {"Mg": 6.5, "Cu": 21.5, "Sn": 30.9}}, "ground_state": {"method": "r²SCAN", "program": "our DFT code", "energy_above_hull_meV_per_atom": 0, "magnetic_order": "none"}, "notes_on_the_results": {"notes": ["The remaining notes are on the crystal's structure and ground state.", "Learned potentials relaxed some other structures of this formula and put them higher, and DFT didn't calculate them, so one may still be lower."]}, "run_times": {"this_property": ["Our DFT code, r²SCAN single point with Bader charges (3 atoms, 15×15×15 k-mesh): 16 s on 4 vCPUs (Intel Xeon)."]}}